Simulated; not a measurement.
{"formula": "TiTaMnRh", "space_group": "P4mm", "property": "Bader charges", "method": {"name": "r²SCAN, with Bader's analysis of the density", "program": "our DFT code", "known_error": "In our tests on over 100 crystals, our DFT code's and VASP's mean charges of an element differed by 0.01 e in the median, and by about 0.3 e at most, in perchlorates, where our DFT code's match a calculation with all the electrons."}, "notes": ["A Bader charge is not an oxidation state: in a salt it's usually smaller, and in an alloy it also counts how the atoms share the space.", "Our own script averages the atoms' charges, and gives any maximum of the density on a bond between two like atoms of a non-metal or metalloid to those atoms.", "Electrons between the atoms, as in an electride, count as an atom's unless the density has a maximum there.", "The values leave out spin–orbit coupling."], "structure": {"cell": {"a": 3.045, "c": 6.206}, "sites": [["Ti", "1a", 0, 0, 0], ["Ta", "1a", 0, 0, 0.468], ["Mn", "1b", 0.5, 0.5, 0.2306], ["Rh", "1b", 0.5, 0.5, 0.7427]], "relaxed_in": "r²SCAN", "starting_structure": "a calculated one from the Alexandria database"}, "values": {"mean_charges_e": {"Ti": 1.33, "Ta": 0.86, "Mn": -0.83, "Rh": -1.36}, "mean_basin_volumes_Å3": {"Ti": 9.6, "Ta": 14.4, "Mn": 14.6, "Rh": 19.0}}, "ground_state": {"method": "r²SCAN", "program": "our DFT code", "energy_above_hull_meV_per_atom": 73, "magnetic_order": "none"}, "run_times": {"this_property": ["Our DFT code, r²SCAN single point with Bader charges (4 atoms, 3,584 k-points): 30 s on 4 vCPUs (AMD EPYC)."]}}